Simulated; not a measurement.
{"formula": "AgMnO2", "space_group": "Cmcm", "property": "band gap and magnetic moments under pressure", "method": {"name": "r²SCAN+U (U = 1.7 eV on Mn), from cells of slightly less and more volume with the shape and atoms relaxed, at 0 K", "program": "dft", "known_error": "In our tests of r²SCAN on nine mostly stiff crystals without moments, the gap's dE/d ln V was on average 1.0 eV from the measured one and its dE/dP 7 meV per GPa, though a soft crystal's error per GPa can be many times that, and those tests say nothing of a magnet's slopes."}, "notes": ["The remaining notes are on the crystal's structure and ground state.", "In our tests on oxides, the gap in r²SCAN with a U missed measured ones by 0.5 eV on average, and was about as often too wide as too narrow.", "r²SCAN+U can choose the wrong magnetic order, or give one to a crystal that really has none.", "With a U, an order of the d orbitals can distort a crystal far more than it really does."], "caution": "The crystal's structure or ground state is in some doubt; see the notes after the results.", "values": {"gap_slope_with_pressure_meV_per_GPa": -24.7, "gap_slope_with_log_volume_eV": 2.74, "least_direct_gap_slope_with_log_volume_eV": 2.93, "log_moment_slope_with_log_volume": 0.21, "hydrostatic_bulk_modulus_GPa": 111}, "structure": {"cell": {"a": 2.901, "b": 5.603, "c": 12.427}, "sites": [["Ag", "4c", 0, 0.3718, 0.25], ["Mn", "4a", 0, 0, 0], ["O", "8f", 0, 0.3632, 0.0823]], "relaxed_in": "r²SCAN+U (U = 1.7 eV on Mn)", "starting_structure": "a calculated one from the Materials Project"}, "ground_state": {"method": "r²SCAN+U", "program": "dft", "energy_above_hull_meV_per_atom": 0, "band_gap_eV": 0.99, "magnetic_order": "antiferromagnetic"}, "notes_on_the_results": {"notes": ["With 2% less and more volume (steps of 0.02 in ln V), and the shape and atoms relaxed, in the same magnetic order, the pressure changes by +2.35 and −2.08 GPa, which is a bulk modulus of 111 GPa. Each 1% of volume changes a by 0.22%, b by 0.67% and c by 0.11%.", "The r²SCAN+U gap changes by −54 meV when squeezed and by +55 meV when stretched, so dE/d ln V is 2.74 eV and dE/dP is −24.7 meV per GPa.", "The least direct gap changes by −59 meV when squeezed and by +59 meV when stretched, so its dE/d ln V is 2.93 eV and its dE/dP is −26.5 meV per GPa.", "The integral of the spin density's size, which is 1.03 μB per atom, changes by −0.43% when squeezed and by +0.42% when stretched, so d ln m/d ln V is 0.21.", "The remaining notes are on the crystal's structure and ground state.", "The crystal's relaxation began in space group P6_3/mmc with 8 atoms in the primitive cell, and didn't keep that symmetry.", "Against the structure on which the magnetic orders were first compared, the lowest one's relaxation strains the crystal by up to 5.6% and shifts atoms by up to 0.20 Å."]}, "run_times": {"this_property": ["r²SCAN+U relaxation in a fixed cell, 6 runs (32 atoms, 100 k-points, spin-polarised): from 30 s (2 steps) to 60 s (4 steps) on 16 vCPUs (AMD EPYC), summing to 4.8 min.", "r²SCAN+U single point with band energies, 3 runs (32 atoms, 100 k-points, bands at 32 k-points, spin-polarised): 33 to 40 s each on 16 vCPUs (AMD EPYC), summing to 1.8 min.", "Together these used 1.8 vCPU-hours."]}}